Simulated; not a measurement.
{"material": "Y3ReB7", "space_group": "Cmcm (63)", "method": "Plane-wave PAW DFT in our DFT code, on a perfect, fully ordered crystal, which may really be disordered, or stable only at another pressure or temperature. The main method, r²SCAN, relaxed it at 0 K within its space group, and searched its primitive cell for a lower electronic or magnetic state. Its Fermi surface is in r²SCAN, PBEsol, LAK (the meta-GGA of Lebeda, Aschebrock and Kümmel), HSE06 and r²SCAN with spin–orbit coupling, all from that structure and any moments, with no further search. Spin–orbit coupling is left out unless it's named. The interpolated bands were cut into sheets at a row of energies, for a thermal mean at 295 K, and Chambers's formula was summed over the electrons' semiclassical orbits on them, without magnetic breakdown. Except in any section on phonons, the scattering isn't calculated. Every state is assumed to have either the same mean free path λ or the same relaxation time, whose size then cancels from the weak-field Hall coefficient.", "definitions": "The Hall tensor R is that of E = (R B) × J, and is negative for electrons. Its mean is a third of its trace. The Hall density is 1/|eR|, from that mean, and counts the carriers only for a single round pocket. ρλ is the resistivity times an equal path, and its mean is that of the mean conductivity. The Hall mobility is the size of the mean R over the mean resistivity, so in an anisotropic metal it mixes directions. It's left out where the anisotropy is extreme, or puts it above the mobility for every choice of axes. The ballistic conductance is per area of the named plane. x lies along a, y in the plane of a and b, and z at right angles to both.", "tests": "Our tests, as shares of a Hall tensor's largest component (or of 0.5e-10 m³/C, if that is more), for assumed scattering: in the main method, finer meshes and sheets moved about 4,000 metals' tensors at 0 K by a median 0.3%, about one in 100 by over 10%, and the worst by 56%. Our own sum over the triangles stands in for the orbits where the usual sheets failed, where ρλ differs over tenfold between directions, or where the tensors at 0 and 295 K lie very far apart. In PBEsol, VASP with BoltzTraP2 repeated 131 cells of up to 8 atoms within a median 2.5% for equal paths and 5% for equal times, though a tenth were over about 20% off, and the worst 73%. The finer settings moved the mean transverse magnetoresistance at 100 T nm by a median 0.3% of itself and up to 20%, where it's over 0.001%. HSE06's k-mesh is twice as coarse as the others', and neither it nor the phonons' meshes were tested.", "lab_check": "Our Hall coefficients missed their lab check, which was fixed beforehand for equal paths. In 15 nonmagnetic compounds at room temperature, two of them silicides and none an aluminide, the main method's differed from the measured ones by a median 59%, with one sign wrong, and 5 of 14 elements' signs were wrong too. For equal times the compounds' differed by 57%, with no sign wrong. With the phonons' own scattering they differed by 39%, with no sign wrong, in the 14 that gave a value. Most of the measurements are of films or were read off figures, and three doubtful ones were left out. Other studies of three of our worst misses, which we looked for only afterwards, differ from those used by up to tenfold and lie nearer to ours, so these figures may overstate our errors up to twofold.", "doubts": ["Some of these results are doubtful; see the notes after them."], "with_the_phonons'_scattering": "Its phonons weren't calculated, so its stability is unchecked too.", "Hall_coefficient_at_295_K_for_assumed_scattering_1e-10_m3_C": {"r²SCAN": {"equal_mean_free_paths": {"field along a": -5.48, "field along b": 5.35, "field along c": 6.79, "mean": 2.22}, "equal_relaxation_times": {"field along a": -10.7, "field along b": -5.37, "field along c": 6.28, "mean": -3.27}}, "PBEsol": {"equal_mean_free_paths": {"field along a": -12.5, "field along b": 0.924, "field along c": 4.19, "mean": -2.45}, "equal_relaxation_times": {"field along a": -34.1, "field along b": -19.2, "field along c": -3.17, "mean": -18.8}}, "LAK": {"equal_mean_free_paths": {"field along a": -4.98, "field along b": 6.35, "field along c": 7.99, "mean": 3.12}, "equal_relaxation_times": {"field along a": -6.63, "field along b": -2.74, "field along c": 8.57, "mean": -0.265}}, "HSE06": {"equal_mean_free_paths": {"field along a": -4.04, "field along b": 9.64, "field along c": 11.3, "mean": 5.62}, "equal_relaxation_times": {"field along a": 8.27, "field along b": 7.85, "field along c": 17.8, "mean": 11.3}}, "r²SCAN with spin–orbit coupling": {"equal_mean_free_paths": {"field along a": -10.0, "field along b": 5.16, "field along c": 8.82, "mean": 1.32}, "equal_relaxation_times": {"field along a": -12.0, "field along b": -6.16, "field along c": 6.87, "mean": -3.75}}}, "its_mean_for_equal_paths": {"sign": "The methods disagree on its sign.", "range_across_methods_1e-10_m3_C": 8.07, "as_percent_of_their_mean_size": 270.0, "equal_times_give_the_opposite_sign_in": ["r²SCAN", "LAK", "r²SCAN with spin–orbit coupling"]}, "from_that_mean": {"PBEsol": {"sign": "as of electrons", "Hall_density_1e22_per_cm3": 2.55, "Hall_density_per_atom": 0.303, "Hall_mobility_for_each_nm_of_path_cm2_V_s": 0.669}, "HSE06": {"sign": "as of holes", "Hall_density_1e22_per_cm3": 1.11, "Hall_density_per_atom": 0.132, "Hall_mobility_for_each_nm_of_path_cm2_V_s": 1.33}}, "by_band_in_r²SCAN_for_equal_paths": {"about": "The bands near the Fermi level, upwards in energy, but for those with next to no part. Two that a screw axis sticks together on a face of the zone count as one.", "bands": [{"percent_of_the_conductivity": 13.8, "part_of_the_mean_Hall_coefficient_1e-10_m3_C": 9.3}, {"percent_of_the_conductivity": 86.2, "part_of_the_mean_Hall_coefficient_1e-10_m3_C": -7.08}]}, "magnetoresistance": {"about": "The rise of the resistivity in a field, in % and to no finer than 0.001, for equal paths. It depends only on the field times the path. A mean is over fields and currents along x, y and z. These values have no lab check.", "transverse_mean": {"r²SCAN": {"100 T nm": 3.0, "1000 T nm": 76.0}, "PBEsol": {"100 T nm": 3.1, "1000 T nm": 70.0}, "LAK": {"100 T nm": 2.8, "1000 T nm": 77.0}, "HSE06": {"100 T nm": 2.8, "1000 T nm": 84.0}, "r²SCAN with spin–orbit coupling": {"100 T nm": 3.0, "1000 T nm": 86.0}}, "longitudinal_mean": {"r²SCAN": {"100 T nm": 1.5, "1000 T nm": 27.0}, "PBEsol": {"100 T nm": 1.6, "1000 T nm": 30.0}, "LAK": {"100 T nm": 1.4, "1000 T nm": 27.0}, "HSE06": {"100 T nm": 1.1, "1000 T nm": 19.0}, "r²SCAN with spin–orbit coupling": {"100 T nm": 1.4, "1000 T nm": 26.0}}, "in_r²SCAN_at_100_T_nm": {"field along x": {"current along x": 0.89, "current along y": 3.4, "current along z": 4.1}, "field along y": {"current along x": 1.3, "current along y": 1.8, "current along z": 4.4}, "field along z": {"current along x": 1.3, "current along y": 3.2, "current along z": 1.7}}}, "Fermi_surface": {"r²SCAN": {"rho_lambda_1e-16_ohm_m2": {"along a": 25.7, "along b": 46.1, "along c": 47.2, "mean": 36.7}, "mean_speed_1e5_m_s": 2.43, "ballistic_conductance_1e15_S_m2": {"(001)": 0.177, "(100)": 0.252, "(010)": 0.173, "(110)": 0.249, "(101)": 0.245, "(011)": 0.175, "(111)": 0.243}}, "PBEsol": {"rho_lambda_1e-16_ohm_m2": {"along a": 27.9, "along b": 45.2, "along c": 41.8, "mean": 36.6}, "mean_speed_1e5_m_s": 2.37, "ballistic_conductance_1e15_S_m2": {"(001)": 0.192, "(100)": 0.239, "(010)": 0.176, "(110)": 0.238, "(101)": 0.235, "(011)": 0.187, "(111)": 0.233}}, "LAK": {"rho_lambda_1e-16_ohm_m2": {"along a": 24.9, "along b": 47.0, "along c": 50.2, "mean": 36.8}, "mean_speed_1e5_m_s": 2.49, "ballistic_conductance_1e15_S_m2": {"(001)": 0.169, "(100)": 0.257, "(010)": 0.169, "(110)": 0.254, "(101)": 0.25, "(011)": 0.17, "(111)": 0.247}}, "HSE06": {"rho_lambda_1e-16_ohm_m2": {"along a": 23.3, "along b": 80.2, "along c": 63.0, "mean": 42.1}, "mean_speed_1e5_m_s": 3.36, "ballistic_conductance_1e15_S_m2": {"(001)": 0.131, "(100)": 0.255, "(010)": 0.115, "(110)": 0.25, "(101)": 0.247, "(011)": 0.132, "(111)": 0.243}}, "r²SCAN with spin–orbit coupling": {"rho_lambda_1e-16_ohm_m2": {"along a": 25.4, "along b": 53.1, "along c": 51.2, "mean": 38.6}, "mean_speed_1e5_m_s": 2.35, "ballistic_conductance_1e15_S_m2": {"(001)": 0.163, "(100)": 0.25, "(010)": 0.154, "(110)": 0.247, "(101)": 0.243, "(011)": 0.163, "(111)": 0.24}}}, "at_0_K": {"Hall_coefficient_1e-10_m3_C": {"r²SCAN": {"equal_mean_free_paths": {"field along a": -8.96, "field along b": 4.66, "field along c": 5.13, "mean": 0.28}, "equal_relaxation_times": {"field along a": -12.2, "field along b": -7.87, "field along c": 6.61, "mean": -4.47}}, "HSE06": {"equal_mean_free_paths": {"field along a": -0.905, "field along b": 9.32, "field along c": 12.2, "mean": 6.86}, "equal_relaxation_times": {"field along a": 8.56, "field along b": 8.86, "field along c": 19.8, "mean": 12.4}}}, "largest_change_of_a_component_with_finer_meshes_and_sheets_in_r²SCAN": {"equal_mean_free_paths": {"1e-10_m3_C": 0.023, "percent_of_the_largest_component": 0.3}, "equal_relaxation_times": {"1e-10_m3_C": 0.057, "percent_of_the_largest_component": 0.5}}}, "copper_calculated_likewise": {"Hall_coefficient_at_295_K_1e-10_m3_C": {"with_the_phonons'_scattering": {"r²SCAN": -0.399, "PBEsol": -0.389, "RPBE": -0.477}, "equal_mean_free_paths": {"r²SCAN": -0.357, "PBEsol": -0.358, "LAK": -0.35, "HSE06": -0.375}, "equal_relaxation_times": {"r²SCAN": -0.452, "PBEsol": -0.453, "LAK": -0.444, "HSE06": -0.472}}, "transverse_magnetoresistance_at_100_T_nm_percent": {"r²SCAN": 0.027, "PBEsol": 0.027, "LAK": 0.027, "HSE06": 0.028}}, "structure_in_r²SCAN": {"conventional_cell": {"lengths_A": [3.5397, 15.809, 9.355], "angles_deg": [90.0, 90.0, 90.0]}, "primitive_vectors_A": [[1.7699, -7.9045, 0.0], [1.7699, 7.9045, 0.0], [0.0, 0.0, 9.355]], "fractional_sites": [["Y", 0.7585, 0.2415, 0.25], ["Y", 0.2415, 0.7585, 0.75], ["Y", 0.8952, 0.1048, 0.5599], ["Y", 0.1048, 0.8952, 0.0599], ["Y", 0.8952, 0.1048, 0.9401], ["Y", 0.1048, 0.8952, 0.4401], ["Re", 0.9468, 0.0532, 0.25], ["Re", 0.0532, 0.9468, 0.75], ["B", 0.5423, 0.4577, 0.25], ["B", 0.4577, 0.5423, 0.75], ["B", 0.7271, 0.2729, 0.5343], ["B", 0.2729, 0.7271, 0.0343], ["B", 0.7271, 0.2729, 0.9657], ["B", 0.2729, 0.7271, 0.4657], ["B", 0.6314, 0.3686, 0.6509], ["B", 0.3686, 0.6314, 0.1509], ["B", 0.6314, 0.3686, 0.8491], ["B", 0.3686, 0.6314, 0.3491], ["B", 0.5208, 0.4792, 0.5961], ["B", 0.4792, 0.5208, 0.0961], ["B", 0.5208, 0.4792, 0.9039], ["B", 0.4792, 0.5208, 0.4039]]}, "notes_on_the_results": {"doubts": ["In HSE06 the program warned of a possible lower state, with a gap or unpaired spins, though true metals can get that warning too. None was searched for.", "The mean Hall coefficient's sign depends on the scattering: r²SCAN's for equal paths is the opposite of that for equal times, and so may be wrong.", "In r²SCAN its bands' parts of the mean Hall coefficient for equal paths nearly cancel, so unequal scattering could change even its sign."]}, "run_times": ["r²SCAN relaxation of the crystal, with a search for lower electronic states, in our DFT code (22 atoms): 746 s on 32 vCPUs (AMD EPYC).", "r²SCAN Fermi sheets at 295 K, with their orbits in a magnetic field, in our DFT code (22 atoms): 256 s on 16 vCPUs (AMD EPYC).", "r²SCAN Fermi sheets at 0 K, with their orbits in a magnetic field, in our DFT code, 2 runs (22 atoms): 53 to 164 s each on 16 vCPUs (AMD EPYC, Intel Xeon).", "PBEsol Fermi sheets at 295 K, with their orbits in a magnetic field, in our DFT code (22 atoms): 284 s on 16 vCPUs (Intel Xeon).", "LAK Fermi sheets at 295 K, with their orbits in a magnetic field, in our DFT code (22 atoms): 257 s on 16 vCPUs (AMD EPYC).", "HSE06 Fermi sheets at 295 K, with their orbits in a magnetic field, in our DFT code (22 atoms): 283 s on 16 vCPUs (AMD EPYC).", "HSE06 Fermi sheets at 0 K, with their orbits in a magnetic field, in our DFT code (22 atoms): 516 s on 16 vCPUs (Intel Xeon).", "r²SCAN with spin–orbit coupling Fermi sheets at 295 K, with their orbits in a magnetic field, in our DFT code (22 atoms): 302 s on 16 vCPUs (AMD EPYC)."]}